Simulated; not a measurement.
{"formula": "LiTaO3", "space_group": "Pnma", "property": "electronic permittivity and Born charges", "method": {"name": "HSE06 perturbation theory, with the ions held, on the structure from r²SCAN", "program": "dft", "known_error": "In our tests of HSE06 on 19 crystals without moments, the electronic permittivity was typically 2% from the measured one, and at worst 35% too low."}, "notes": ["The indices and the reflectance, at normal incidence, hold well below the gap and above the vibrations, and the polarisability is by Clausius and Mossotti's relation. A single permittivity is a mean over directions, and the single index and the reflectance follow from the mean electronic permittivity. The principal indices are listed lowest first, and the birefringence is their spread.", "Tensors have x along a and y in the plane of a and b, and a Born tensor is that of the atom at its site's listed position, with a row for each direction of the field. An element's sites are numbered in the structure's order.", "The values leave out spin–orbit coupling.", "The remaining notes are on the crystal's structure and ground state.", "In a wide-gap oxide of Ti, V, Nb, Ta, Mo or W, the gap in r²SCAN is typically 0 to 15% below the measured edge of absorption, by our tests."], "caution": "Some of these results are doubtful; see the notes after them.", "values": {"electronic_permittivity": 4.28, "refractive_index": 2.07, "principal_refractive_indices": [1.837, 2.109, 2.241], "birefringence": 0.404, "reflectance_below_the_gap": 0.121, "electronic_polarisability_Å3_per_formula_unit": 6.32, "electronic_permittivity_tensor": [[5.02, 0, 0], [0, 3.37, 0], [0, 0, 4.45]], "born_charges_e": [{"site": "Li", "mean": 1.12, "tensor": [[1.02, 0.04, 0.11], [0.04, 1.34, 0.3], [0.06, -0.03, 1.0]]}, {"site": "Ta", "mean": 6.04, "tensor": [[7.99, 0, -0.81], [0, 3.51, 0], [0.46, 0, 6.63]]}, {"site": "O1", "mean": -2.64, "tensor": [[-3.05, 0, -1.88], [0, -1.05, 0], [-1.54, 0, -3.83]]}, {"site": "O2", "mean": -2.26, "tensor": [[-2.98, 0.16, -0.98], [0.23, -1.9, 0.01], [-0.79, -0.04, -1.9]]}]}, "measured": ["Measured on LiTaO3 (R3c): electronic permittivity 4.75 (single crystal, at 500 nm, along c, square of index near 500 nm, not long-wavelength limit).", "Measured on LiTaO3 (R3c): electronic permittivity 4.497 (single crystal, in the basal plane, 300 K, polarized infrared reflectivity).", "Measured on LiTaO3 (trigonal, R3c): refractive index 2.176 (at 633 nm).", "Measured on LiTaO3 (R3c): refractive index 2.175 (single crystal, at 589 nm).", "Measured on LiTaO3 (R3c): size of the birefringence 0.002 (stoichiometric composition).", "Measured on LiTaO3 (R3c): size of the birefringence 0.002 (stoichiometric, negative sign)."], "structure": {"cell": {"a": 5.076, "b": 8.498, "c": 4.701}, "sites": [["Li", "4a", 0, 0, 0], ["Ta", "4c", 0.0565, 0.25, 0.4431], ["O", "4c", 0.3918, 0.25, 0.6924], ["O", "8d", 0.2022, 0.6023, 0.7068]], "relaxed_in": "r²SCAN", "starting_structure": "a calculated one from the Materials Project"}, "ground_state": {"method": "r²SCAN", "program": "dft", "energy_above_hull_meV_per_atom": 111, "magnetic_order": "none"}, "notes_on_the_results": {"notes": ["The field's k-mesh was a little too coarse. So the response is corrected by two thirds of the change that r²SCAN shows from that mesh to a converged one, since HSE06's electronic permittivity changed by about that share in our tests. Uncorrected, its mean is 4.26.", "The structure's stability wasn't tested in HSE06. In r²SCAN a vibration at Γ is imaginary, at 46i cm⁻¹.", "The remaining notes are on the crystal's structure and ground state.", "The crystal lies 111 meV per atom above another structure of this formula, a measured one (COD 2101846) in space group R3c."]}, "run_times": {"this_property": ["HSE06 single point (20 atoms, 18 k-points): 20 s on 16 vCPUs (Intel Xeon).", "HSE06 DFPT permittivity and Born charges with their ground state (20 atoms, 18 k-points): 2.9 min on 16 vCPUs (AMD EPYC).", "r²SCAN DFPT permittivity and Born charges with their ground state (20 atoms, 18 k-points): 35 s on 4 vCPUs (AMD EPYC).", "r²SCAN DFPT permittivity and Born charges with their ground state (20 atoms, 48 k-points, 192-point k-mesh for the field's response in a reduced basis): 45 s on 16 vCPUs (AMD EPYC).", "Together these used 66 vCPU-minutes."]}}